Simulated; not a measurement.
{"formula": "GeTe", "space_group": "R3m", "property": "relaxed structure and ground state", "method": {"name": "optB88-vdW", "program": "VASP 6.6.1", "in_general": "The crystal is relaxed with density functional theory in VASP, a plane-wave PAW code, using optB88-vdW, a nonlocal van der Waals functional, with spin. DFT starts from a learned potential's guess (PET-MAD or PET-OMat) where that lies near the starting structure, and from the starting structure too where the guess goes far. A few collinear magnetic orders are tried wherever a moment survives, and the relaxation keeps the starting symmetry unless such an order lowers it. All this is at 0 K, for perfectly ordered crystals, without zero-point energy, spin–orbit coupling or a Hubbard U. VASP gives the energies, forces and stresses, and our own optimiser moves the atoms and the cell, with the stress corrected for the finite cutoff.", "caveats": ["Spin–orbit coupling, which is left out, may narrow this gap. In our tests on 257 tellurides, pooled over methods from PBE and r²SCAN to hybrids and G₀W₀, it took 0.2 eV off the gap in the median, and up to 0.6."]}, "values": {"volume_Å3_per_atom": 28.44, "density_g_per_cm3": 5.85, "formation_energy_eV_per_atom": -0.109, "band_gap_eV": 0.62, "least_direct_gap_eV": 0.83, "magnetic_order": "none"}, "structure": {"cell": {"a": 4.235, "c": 10.986}, "sites": [["Ge", "3a", 0, 0, 0], ["Te", "3a", 0, 0, 0.4674]], "relaxed_in": "optB88-vdW", "starting_structure": "a calculated one from the Materials Project", "before_relaxation": {"space_group": "R3m", "cell": {"a": 4.189, "c": 11.037}, "sites": [["Ge", "3a", 0, 0, 0], ["Te", "3a", 0, 0, 0.4634]]}}, "notes_on_the_results": {"notes": ["Relaxed GeTe: space group R3m, 2 atoms in the primitive cell, 28.44 Å³ per atom, 5.85 g/cm³", "Neighbours: Ge has 6 Te (3 at 2.85 and 3 at 3.28 Å). Te has 6 Ge (3 at 2.85 and 3 at 3.28 Å).", "The strongest bonds, judged by their lengths, form a three-dimensional network, which would be layers without the Ge–Te bonds of 3.28 Å or more.", "Formation energy: −0.109 eV per atom, from Ge (space group Fd-3m) and trigonal Te (space group P3_121).", "Magnetism: no moments survive from a start with parallel spins.", "Band gap (optB88-vdW): 0.62 eV, indirect, from a point near k = (0.17, 0, 0.76) to the zone-boundary point k = (0.5, 0, 0.5). The least direct gap is 0.83 eV, at the zone-boundary point k = (0.5, 0, 0.5). Spin–orbit coupling, which is left out, may narrow this gap. In our tests on 257 tellurides, pooled over methods from PBE and r²SCAN to hybrids and G₀W₀, it took 0.2 eV off the gap in the median, and up to 0.6. Here k is in the reciprocal axes of the conventional cell."]}, "run_times": {"this_calculation": ["VASP, optB88-vdW single point (2 atoms, 108 k-points, spin-polarised, light settings): 21 s on 16 vCPUs (AMD EPYC).", "The learned potential PET-OMat, finite-difference Hessian to precondition DFT's relaxation, 2 runs (2 atoms): 10 to 11 s each on 4 vCPUs (Intel Xeon).", "VASP, optB88-vdW relaxation, 2 runs (2 atoms, 4 steps): 42 s (108 k-points) and 70 s (7×7×7 k-mesh) on 16 vCPUs.", "VASP, optB88-vdW single point with band energies (2 atoms, 7×7×7 k-mesh, bands at 343 k-points): 57 s on 16 vCPUs (Intel Xeon).", "Together these used 52 vCPU-minutes."]}}